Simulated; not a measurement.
{"material": "amorphous Si₄₅Y₃₅B₂₀ oxynitride with 20% N", "nominal_atomic_percent": {"B": 7.79, "N": 12.21, "O": 48.85, "Si": 17.52, "Y": 13.63}, "how_its_cells_were_made": "The learned potential PET-MAD-S 1.6 cooled 6 melts of about 100 atoms (starting temperature 3900 to 4400 K) at 110 to 120 K/ps, with its pressure corrected to DFT's, to 45% of their starting temperature, and then to 300 K in a few ps. VASP, in r²SCAN+rVV10 without spin, then relaxed each glass's atoms and volume at 0 K. Springs kept the hot anions from pairing. So fast a quench leaves more disorder than a real glass has, and the composition may really crystallise or unmix.", "cell": "Number 1 of 6. One cell's values scatter about the glass's.", "atoms_in_the_cell": {"B": 8, "N": 12, "O": 49, "Si": 17, "Y": 14}, "structure": {"method": "A learned potential's quench, last relaxed in r²SCAN+rVV10 by our DFT code.", "cubic_cell_side_angstrom": 10.69, "positions_angstrom": {"B": [[9.09, 3.9, 6.47], [7.62, 2.51, 10.6], [0.35, 10.4, 9.03], [4.25, 10.23, 6.41], [5.35, 3.31, 8.27], [1.47, 1.14, 0.58], [3.33, 4.26, 7.79], [0.85, 4.47, 4.41]], "N": [[1.46, 10.12, 8.02], [0.41, 5.48, 5.38], [2.22, 0.1, 1.29], [1.41, 6.85, 1.73], [0.31, 3.17, 4.12], [9.51, 6.35, 3.11], [10.58, 4.52, 1.4], [0.2, 1.65, 0.85], [10.3, 0.79, 8.35], [0.48, 0.16, 3.58], [0.31, 8.04, 4.26], [4.07, 3.67, 8.88]], "O": [[1.13, 1.36, 5.98], [8.93, 4.86, 7.48], [8.84, 9.64, 3.72], [7.58, 9.3, 1.4], [6.44, 8.84, 4.78], [2.54, 1.4, 3.74], [10.22, 9.97, 6.0], [3.03, 8.04, 8.88], [8.64, 7.0, 5.57], [6.65, 5.78, 3.72], [6.23, 4.28, 7.88], [4.61, 9.85, 1.04], [6.98, 6.76, 7.94], [2.44, 4.2, 1.05], [10.22, 8.66, 1.71], [8.69, 3.12, 0.68], [6.56, 3.48, 10.56], [4.31, 0.14, 9.46], [4.61, 5.25, 5.23], [3.81, 6.2, 10.49], [3.44, 9.08, 6.41], [7.88, 1.87, 3.24], [6.32, 3.07, 5.26], [2.33, 1.47, 10.2], [4.17, 6.77, 3.22], [5.54, 10.04, 6.91], [8.27, 6.87, 0.12], [1.2, 6.32, 9.53], [2.84, 5.56, 7.87], [7.36, 1.12, 0.26], [7.85, 9.3, 7.18], [9.6, 2.71, 6.9], [5.52, 1.99, 7.95], [3.78, 0.75, 6.17], [8.1, 2.37, 9.09], [5.96, 7.39, 1.14], [8.62, 4.16, 5.24], [10.67, 9.73, 10.11], [1.46, 7.64, 6.78], [9.47, 7.53, 8.46], [7.46, 0.61, 5.62], [3.01, 3.46, 6.71], [5.49, 1.12, 3.93], [1.82, 5.01, 3.53], [10.45, 3.41, 9.42], [4.74, 4.11, 2.86], [4.55, 1.67, 0.96], [2.81, 9.19, 3.41], [7.21, 8.81, 9.54]], "Si": [[6.88, 9.81, 5.95], [3.69, 0.42, 0.31], [0.09, 7.44, 2.62], [0.39, 0.27, 6.91], [2.33, 8.73, 7.58], [7.17, 8.08, 0.36], [10.36, 3.19, 0.42], [9.61, 2.32, 8.49], [1.41, 5.1, 1.84], [10.28, 9.61, 4.42], [2.81, 6.45, 9.28], [9.96, 6.6, 4.75], [5.04, 5.47, 3.67], [6.89, 1.73, 4.56], [7.93, 8.02, 8.18], [2.14, 10.59, 2.98], [0.98, 1.69, 4.35]], "Y": [[3.75, 7.86, 1.4], [7.64, 5.02, 9.34], [3.18, 1.61, 8.14], [4.41, 3.87, 0.55], [0.24, 5.98, 7.55], [7.56, 7.77, 3.29], [9.48, 0.02, 1.66], [10.43, 7.58, 10.52], [4.17, 2.82, 4.8], [2.48, 7.22, 4.7], [6.09, 0.47, 1.97], [6.45, 0.36, 8.91], [6.86, 5.37, 6.03], [8.99, 3.97, 2.99]]}}, "density": {"method": "The volume that VASP's r²SCAN+rVV10 gave after the learned potential's quench.", "known_error": "It was 4% from the measured density (root mean square) in 45 oxide glasses and dense films.", "g_per_cm3": 3.75}, "thermal_conductivity": {"method": "Calculated by the harmonic theory of Allen and Feldman, in r²SCAN+rVV10 without spin, by our plane-wave PAW DFT code. That relaxed the cell's atoms again at its volume, to 0.003 eV/Å, and found its force constants by perturbation theory, at 500 eV and Γ. They were interpolated to 4×4×4 wavevectors, with the long-ranged forces of the Born charges. A mode's diffusivity sums its couplings to the others by the heat flux, and we gave that sum's delta function a Gaussian's standard deviation of 1.4 meV, which is four spacings of the lower half of the modes. The modes have Bose–Einstein statistics, and the structure is frozen at every temperature. Anharmonicity, the long free paths of sound waves, any electrons' heat and a film's interfaces are left out.", "known_error": "It usually reads low, and it failed its check on films. For about 55 bulk oxide glasses at room temperature, it gave a median 0.8 of the measured value, and 0.65 to 1.1 for eight in ten. About a quarter of those were measured as diffusivities, which we multiplied by our own heat capacities. For 19 oxide and nitride films the median was 0.8 too, but that range was 0.5 to 1.6, and it predicted the changes between one laboratory's films no better than assuming none. In–Zn and In–Ga–Zn oxides read 0.45 to 0.75, and no oxide of Hf or Zr could be checked. Other temperatures are nearly unchecked, and the cold values can be much lower still, as Si₃N₄'s was at 100 K.", "at_300_k_w_per_m_k": 0.726, "along_x_y_and_z_at_300_k_w_per_m_k": [0.64, 0.728, 0.81], "by_temperature_w_per_m_k": {"100 K": 0.394, "150 K": 0.528, "200 K": 0.617, "250 K": 0.68, "300 K": 0.726, "400 K": 0.788, "500 K": 0.826, "600 K": 0.85}}, "dielectric_response": {"method": "Perturbation theory in r²SCAN+rVV10 by our DFT code, on a shifted 2×2×2 mesh, with the ions' part from the harmonic modes at Γ. One soft mode can dominate that part in a cell.", "known_error": "These weren't themselves checked against measurements. In 356 oxide cells both constants were a median 2% above those of a method in VASP, whose static constant erred by about 25% against measured oxides. That one was 1.6 to 1.8 times too high for five of nine films with much La or Zr, and only 0.4 to 0.6 of the four highest measured constants, those of Nb₂O₅, SrTa₂O₆, LaLuO₃ and a bismuth borate.", "electronic_dielectric_constant": 3.32, "static_dielectric_constant": 11.9, "mean_born_charges_e": {"B": 2.21, "N": -2.26, "O": -1.97, "Si": 3.15, "Y": 3.75}}, "run_times": ["r²SCAN+rVV10 relaxation, perturbation theory with a field and Allen–Feldman sums in our DFT code (100 atoms): 402 s on 16 vCPUs (AMD EPYC)."]}